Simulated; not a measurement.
{"series": "Fluorite oxides with 1 Lu on cation sites and 1 Ta on cation sites, in a cell of 32 formula units, stress-free", "what_changes": "the host", "about": "These values are gathered from the members' own records, and the series may have further members that aren't given here. A pair of members is compared in the methods that have both. The methods disagree on it if two put it in opposite orders, each by more than any stated margin, and it's otherwise too close to tell if one is within that margin. Signs are counted likewise. A percentage is null where the mean size is within the margin. Agreement between methods doesn't show that they're right.", "quantities": [{"quantity": "the monoclinic (P2₁/c) phase's energy over the polar phase's, in meV per formula unit", "methods_and_checks": ["DFT, from structures that the learned potential PET-MAD proposed. Each semilocal functional has its own relaxations, and any other method is a single point on those of r²SCAN+rVV10. The nearest checks against measurements follow, for r²SCAN+rVV10. The tetragonal phase's energy over the monoclinic's at 0 K, against the heats of that change in hot HfO2 and ZrO2: 28% too high on 2 values (mark 30%); the change is 98% off. This missed our marks. Whether the dopants with which one lab found a high remanent polarisation (Y, La, Sr, Ba, Nd, Sm and Er) favour polar over monoclinic HfO2, at 6.25%, more than those with a low one (Al, Ga, In, Mg, Co and Ni): 42 of 42 pairs go the right way. This met our marks. The order within either group wasn't tested. Which way HfO2's phases move with more Y, Sr, Ba, Mg or Ce, against experiment: 5 of 6 go the right way. This met our marks. The wrong one is Mg's."], "members": [{"member": "Hf0.5Zr0.5O2", "r²SCAN+rVV10": -37.2, "r²SCAN": -53.7, "PBEsol": -54.7, "LDA": -42.8, "HSE06": -63.1}, {"member": "HfO2", "r²SCAN+rVV10": -42.4, "r²SCAN": -59.6, "PBEsol": -59.0, "LDA": -48.0, "HSE06": -66.9}, {"member": "ZrO2", "r²SCAN+rVV10": -33.0, "r²SCAN": -48.9, "PBEsol": -51.4, "LDA": -38.6, "HSE06": -60.0}], "agreement": {"margin": 2.0, "all methods": {"on_each_member's_sign": {"agree": 3, "disagree": 0}, "on_each_pair's_order": {"agree": 3, "disagree": 0}}, "r²SCAN against r²SCAN+rVV10": {"on_each_member's_sign": {"agree": 3, "disagree": 0}, "on_each_pair's_order": {"agree": 3, "disagree": 0}, "mean_difference": -16.5, "mean_absolute_difference_as_percent_of_the_mean_size": 44.0, "mean_absolute_difference_in_changes_between_members_as_percent_of_their_mean_size": 13.8}, "PBEsol against r²SCAN+rVV10": {"on_each_member's_sign": {"agree": 3, "disagree": 0}, "on_each_pair's_order": {"agree": 3, "disagree": 0}, "mean_difference": -17.5, "mean_absolute_difference_as_percent_of_the_mean_size": 46.6, "mean_absolute_difference_in_changes_between_members_as_percent_of_their_mean_size": 19.1}, "LDA against r²SCAN+rVV10": {"on_each_member's_sign": {"agree": 3, "disagree": 0}, "on_each_pair's_order": {"agree": 3, "disagree": 0}, "mean_difference": -5.6, "mean_absolute_difference_as_percent_of_the_mean_size": 14.9, "mean_absolute_difference_in_changes_between_members_as_percent_of_their_mean_size": 0.0}, "HSE06 against r²SCAN+rVV10": {"on_each_member's_sign": {"agree": 3, "disagree": 0}, "on_each_pair's_order": {"agree": 3, "disagree": 0}, "mean_difference": -25.8, "mean_absolute_difference_as_percent_of_the_mean_size": 68.7, "mean_absolute_difference_in_changes_between_members_as_percent_of_their_mean_size": 26.6}}}, {"quantity": "the tetragonal (P4₂/nmc) phase's energy over the polar phase's, in meV per formula unit", "methods_and_checks": ["DFT, from structures that the learned potential PET-MAD proposed. Each semilocal functional has its own relaxations, and any other method is a single point on those of r²SCAN+rVV10. The nearest checks against measurements follow, for r²SCAN+rVV10. The tetragonal phase's energy over the monoclinic's at 0 K, against the heats of that change in hot HfO2 and ZrO2: 28% too high on 2 values (mark 30%); the change is 98% off. This missed our marks. Whether the dopants with which one lab found a high remanent polarisation (Y, La, Sr, Ba, Nd, Sm and Er) favour polar over monoclinic HfO2, at 6.25%, more than those with a low one (Al, Ga, In, Mg, Co and Ni): 42 of 42 pairs go the right way. This met our marks. The order within either group wasn't tested. Which way HfO2's phases move with more Y, Sr, Ba, Mg or Ce, against experiment: 5 of 6 go the right way. This met our marks. The wrong one is Mg's."], "members": [{"member": "Hf0.5Zr0.5O2", "r²SCAN+rVV10": 51.1, "r²SCAN": 53.0, "PBEsol": 48.5, "LDA": 38.0, "HSE06": 51.1}, {"member": "HfO2", "note": "Its own record lists a doubt. Of the Hf and Zr that could have eight bonds in the tetragonal cell, fewer keep them in r²SCAN (30%) than in r²SCAN+rVV10 (100%). So that cell has distorted there, and part of the difference between the functionals is one of structure.", "r²SCAN+rVV10": 75.4, "PBEsol": 70.2, "LDA": 64.1, "HSE06": 70.6}, {"member": "ZrO2", "r²SCAN+rVV10": 26.5, "r²SCAN": 29.8, "PBEsol": 26.3, "LDA": 11.3, "HSE06": 31.0}]}, {"quantity": "the polar phase's gap, in eV", "methods_and_checks": ["DFT, from structures that the learned potential PET-MAD proposed. Each semilocal functional has its own relaxations, and any other method is a single point on those of r²SCAN+rVV10. The gap counts a defect's level. The nearest checks against measurements follow. The HSE06 gap, against a film of Hf0.5Zr0.5O2: 6% too high on 1 value (mark 10%). This met our marks."], "members": [{"member": "Hf0.5Zr0.5O2", "r²SCAN+rVV10": 4.19, "r²SCAN": 4.2, "PBEsol": 3.69, "LDA": 3.68, "HSE06": 5.34}, {"member": "HfO2", "r²SCAN+rVV10": 4.19, "r²SCAN": 4.21, "PBEsol": 3.71, "LDA": 3.69, "HSE06": 5.36}, {"member": "ZrO2", "r²SCAN+rVV10": 4.13, "r²SCAN": 4.14, "PBEsol": 3.63, "LDA": 3.62, "HSE06": 5.25}], "agreement": {"margin": 0.03, "all methods": {"on_each_member's_sign": {"agree": 3, "disagree": 0}, "on_each_pair's_order": {"agree": 2, "disagree": 0, "too_close_to_tell": 1}}, "r²SCAN against r²SCAN+rVV10": {"on_each_member's_sign": {"agree": 3, "disagree": 0}, "on_each_pair's_order": {"agree": 2, "disagree": 0, "too_close_to_tell": 1}, "mean_difference": 0.0133, "mean_absolute_difference_as_percent_of_the_mean_size": 0.3, "mean_absolute_difference_in_changes_between_members_as_percent_of_their_mean_size": 16.7}, "PBEsol against r²SCAN+rVV10": {"on_each_member's_sign": {"agree": 3, "disagree": 0}, "on_each_pair's_order": {"agree": 2, "disagree": 0, "too_close_to_tell": 1}, "mean_difference": -0.493, "mean_absolute_difference_as_percent_of_the_mean_size": 11.8, "mean_absolute_difference_in_changes_between_members_as_percent_of_their_mean_size": 33.3}, "LDA against r²SCAN+rVV10": {"on_each_member's_sign": {"agree": 3, "disagree": 0}, "on_each_pair's_order": {"agree": 2, "disagree": 0, "too_close_to_tell": 1}, "mean_difference": -0.507, "mean_absolute_difference_as_percent_of_the_mean_size": 12.2, "mean_absolute_difference_in_changes_between_members_as_percent_of_their_mean_size": 16.7}, "HSE06 against r²SCAN+rVV10": {"on_each_member's_sign": {"agree": 3, "disagree": 0}, "on_each_pair's_order": {"agree": 2, "disagree": 0, "too_close_to_tell": 1}, "mean_difference": 1.15, "mean_absolute_difference_as_percent_of_the_mean_size": 27.5, "mean_absolute_difference_in_changes_between_members_as_percent_of_their_mean_size": 83.3}}}, {"quantity": "the barrier to uniform reversal by the tetragonal structure, in meV per formula unit", "methods_and_checks": ["DFT, from structures that the learned potential PET-MAD proposed. Each semilocal functional has its own relaxations, and any other method is a single point on those of r²SCAN+rVV10. A barrier is its top over the starting state, so it leaves out the larger climb from any lower structure on the way. Barriers have no measured values. The nearest checks against measurements follow, for r²SCAN+rVV10. The steepest slope of a uniform reversal's energy against its polarisation, on the route where it's least, against the coercive fields along c of (111) HfO2 films with Ce, Y or Zr: 7.7 times as large on 5 values (mark 50%). This missed our marks. Films switch by nuclei and moving walls."], "members": [{"member": "Hf0.5Zr0.5O2", "r²SCAN+rVV10": 59.4, "r²SCAN": 58.7, "PBEsol": 56.9, "LDA": 55.0, "HSE06": 56.3}, {"member": "HfO2", "r²SCAN+rVV10": 81.6, "r²SCAN": 86.0, "PBEsol": 76.3, "LDA": 74.6, "HSE06": 75.1}, {"member": "ZrO2", "r²SCAN+rVV10": 41.1, "r²SCAN": 39.5, "PBEsol": 40.6, "LDA": 38.4, "HSE06": 39.7}], "agreement": {"margin": 2.0, "all methods": {"on_each_member's_sign": {"agree": 3, "disagree": 0}, "on_each_pair's_order": {"agree": 3, "disagree": 0}}, "r²SCAN against r²SCAN+rVV10": {"on_each_member's_sign": {"agree": 3, "disagree": 0}, "on_each_pair's_order": {"agree": 3, "disagree": 0}, "mean_difference": 0.7, "mean_absolute_difference_as_percent_of_the_mean_size": 3.7, "mean_absolute_difference_in_changes_between_members_as_percent_of_their_mean_size": 14.8}, "PBEsol against r²SCAN+rVV10": {"on_each_member's_sign": {"agree": 3, "disagree": 0}, "on_each_pair's_order": {"agree": 3, "disagree": 0}, "mean_difference": -2.77, "mean_absolute_difference_as_percent_of_the_mean_size": 4.6, "mean_absolute_difference_in_changes_between_members_as_percent_of_their_mean_size": 11.9}, "LDA against r²SCAN+rVV10": {"on_each_member's_sign": {"agree": 3, "disagree": 0}, "on_each_pair's_order": {"agree": 3, "disagree": 0}, "mean_difference": -4.7, "mean_absolute_difference_as_percent_of_the_mean_size": 7.7, "mean_absolute_difference_in_changes_between_members_as_percent_of_their_mean_size": 10.6}, "HSE06 against r²SCAN+rVV10": {"on_each_member's_sign": {"agree": 3, "disagree": 0}, "on_each_pair's_order": {"agree": 3, "disagree": 0}, "mean_difference": -3.67, "mean_absolute_difference_as_percent_of_the_mean_size": 6.0, "mean_absolute_difference_in_changes_between_members_as_percent_of_their_mean_size": 12.6}}}, {"quantity": "the barrier to uniform reversal across the cation planes, in meV per formula unit", "methods_and_checks": ["DFT, from structures that the learned potential PET-MAD proposed. Each semilocal functional has its own relaxations, and any other method is a single point on those of r²SCAN+rVV10. A barrier is its top over the starting state, so it leaves out the larger climb from any lower structure on the way. Barriers have no measured values. The nearest checks against measurements follow, for r²SCAN+rVV10. The steepest slope of a uniform reversal's energy against its polarisation, on the route where it's least, against the coercive fields along c of (111) HfO2 films with Ce, Y or Zr: 7.7 times as large on 5 values (mark 50%). This missed our marks. Films switch by nuclei and moving walls."], "members": [{"member": "Hf0.5Zr0.5O2", "r²SCAN+rVV10": 148.7, "r²SCAN": 162.1, "PBEsol": 151.5, "LDA": 146.5, "HSE06": 181.1}, {"member": "HfO2", "note": "Its own record lists a doubt. In PBEsol the band across the cation planes settled on another way than in r²SCAN+rVV10, so its top (165.3 meV per formula unit) isn't counted as this route's barrier.", "r²SCAN+rVV10": 165.8, "r²SCAN": 179.6, "LDA": 161.0, "HSE06": 196.4}, {"member": "ZrO2", "r²SCAN+rVV10": 131.1, "r²SCAN": 144.1, "PBEsol": 136.3, "LDA": 132.7, "HSE06": 165.1}], "agreement": {"margin": 2.0, "all methods": {"on_each_member's_sign": {"agree": 3, "disagree": 0}, "on_each_pair's_order": {"agree": 3, "disagree": 0}}, "r²SCAN against r²SCAN+rVV10": {"on_each_member's_sign": {"agree": 3, "disagree": 0}, "on_each_pair's_order": {"agree": 3, "disagree": 0}, "mean_difference": 13.4, "mean_absolute_difference_as_percent_of_the_mean_size": 9.0, "mean_absolute_difference_in_changes_between_members_as_percent_of_their_mean_size": 2.3}, "LDA against r²SCAN+rVV10": {"on_each_member's_sign": {"agree": 3, "disagree": 0}, "on_each_pair's_order": {"agree": 3, "disagree": 0}, "mean_difference": -1.8, "mean_absolute_difference_as_percent_of_the_mean_size": 1.9, "mean_absolute_difference_in_changes_between_members_as_percent_of_their_mean_size": 18.4}, "HSE06 against r²SCAN+rVV10": {"on_each_member's_sign": {"agree": 3, "disagree": 0}, "on_each_pair's_order": {"agree": 3, "disagree": 0}, "mean_difference": 32.3, "mean_absolute_difference_as_percent_of_the_mean_size": 21.8, "mean_absolute_difference_in_changes_between_members_as_percent_of_their_mean_size": 9.8}, "PBEsol against r²SCAN+rVV10": {"on_each_member's_sign": {"agree": 2, "disagree": 0}, "on_each_pair's_order": {"agree": 1, "disagree": 0}, "mean_difference": 4.0, "mean_absolute_difference_as_percent_of_the_mean_size": 2.9, "mean_absolute_difference_in_changes_between_members_as_percent_of_their_mean_size": 13.6}}}, {"quantity": "the barrier on the lowest free path found, in meV per formula unit", "methods_and_checks": ["DFT, from structures that the learned potential PET-MAD proposed. Each semilocal functional has its own relaxations, and any other method is a single point on those of r²SCAN+rVV10. A barrier is its top over the starting state, so it leaves out the larger climb from any lower structure on the way. On a free path the rows of atoms needn't reverse in step, so its barrier depends on the cell's size. The main method is r²SCAN+rVV10. The other methods have only the saddle that is highest in the main one. Barriers have no measured values. The nearest checks against measurements follow, for r²SCAN+rVV10. The steepest slope of a uniform reversal's energy against its polarisation, on the route where it's least, against the coercive fields along c of (111) HfO2 films with Ce, Y or Zr: 7.7 times as large on 5 values (mark 50%). This missed our marks. Films switch by nuclei and moving walls."], "members": [{"member": "Hf0.5Zr0.5O2", "r²SCAN+rVV10": 54.5, "r²SCAN": 54.6, "PBEsol": 51.9, "LDA": 46.6, "HSE06": 52.7}, {"member": "HfO2", "r²SCAN+rVV10": 59.5, "r²SCAN": 63.7, "PBEsol": 58.6, "LDA": 58.6}, {"member": "ZrO2", "r²SCAN+rVV10": 36.3, "r²SCAN": 35.8, "PBEsol": 35.5, "LDA": 31.2, "HSE06": 35.2}]}, {"quantity": "the polarisation that reverses by the tetragonal structure, in μC/cm²", "methods_and_checks": ["DFT, from structures that the learned potential PET-MAD proposed. Each semilocal functional has its own relaxations, and any other method is a single point on those of r²SCAN+rVV10. The nearest checks against measurements follow, for r²SCAN+rVV10. The polarisation by the tetragonal route, against spontaneous ones inferred from Y-doped HfO2 films: 12% off on 3 values (mark 20%). This met our marks. That polarisation, against √3 times the remanent one of (111) HfO2 films with Ce, Y or Zr: 2.1 times as large on 5 values (mark 20%); the changes are 46% off; 2 of 2 go the right way. This missed our marks. A remanent value counts only the part of a film that is polar and switches."], "members": [{"member": "Hf0.5Zr0.5O2", "r²SCAN+rVV10": 53.7, "r²SCAN": 51.7, "PBEsol": 54.3, "LDA": 56.6}, {"member": "HfO2", "r²SCAN+rVV10": 53.9, "r²SCAN": 51.9, "PBEsol": 54.3, "LDA": 56.8}, {"member": "ZrO2", "r²SCAN+rVV10": 53.5, "r²SCAN": 51.5, "PBEsol": 54.3, "LDA": 56.4}], "agreement": {"margin": 0.3, "all methods": {"on_each_member's_sign": {"agree": 3, "disagree": 0}, "on_each_pair's_order": {"agree": 0, "disagree": 0, "too_close_to_tell": 3}}, "r²SCAN against r²SCAN+rVV10": {"on_each_member's_sign": {"agree": 3, "disagree": 0}, "on_each_pair's_order": {"agree": 1, "disagree": 0, "too_close_to_tell": 2}, "mean_difference": -2.0, "mean_absolute_difference_as_percent_of_the_mean_size": 3.7, "mean_absolute_difference_in_changes_between_members_as_percent_of_their_mean_size": null}, "PBEsol against r²SCAN+rVV10": {"on_each_member's_sign": {"agree": 3, "disagree": 0}, "on_each_pair's_order": {"agree": 0, "disagree": 0, "too_close_to_tell": 3}, "mean_difference": 0.6, "mean_absolute_difference_as_percent_of_the_mean_size": 1.1, "mean_absolute_difference_in_changes_between_members_as_percent_of_their_mean_size": null}, "LDA against r²SCAN+rVV10": {"on_each_member's_sign": {"agree": 3, "disagree": 0}, "on_each_pair's_order": {"agree": 1, "disagree": 0, "too_close_to_tell": 2}, "mean_difference": 2.9, "mean_absolute_difference_as_percent_of_the_mean_size": 5.4, "mean_absolute_difference_in_changes_between_members_as_percent_of_their_mean_size": null}}}, {"quantity": "the polarisation that reverses across the cation planes, in μC/cm²", "methods_and_checks": ["DFT, from structures that the learned potential PET-MAD proposed. Each semilocal functional has its own relaxations, and any other method is a single point on those of r²SCAN+rVV10. The nearest checks against measurements follow, for r²SCAN+rVV10. The polarisation by the tetragonal route, against spontaneous ones inferred from Y-doped HfO2 films: 12% off on 3 values (mark 20%). This met our marks. That polarisation, against √3 times the remanent one of (111) HfO2 films with Ce, Y or Zr: 2.1 times as large on 5 values (mark 20%); the changes are 46% off; 2 of 2 go the right way. This missed our marks. A remanent value counts only the part of a film that is polar and switches."], "members": [{"member": "Hf0.5Zr0.5O2", "r²SCAN+rVV10": 67.4, "r²SCAN": 68.7, "PBEsol": 67.1, "LDA": 66.8}, {"member": "HfO2", "r²SCAN+rVV10": 68.2, "r²SCAN": 69.4, "PBEsol": 67.8, "LDA": 67.4}, {"member": "ZrO2", "r²SCAN+rVV10": 66.6, "r²SCAN": 68.1, "PBEsol": 66.4, "LDA": 66.2}], "agreement": {"margin": 0.3, "all methods": {"on_each_member's_sign": {"agree": 3, "disagree": 0}, "on_each_pair's_order": {"agree": 3, "disagree": 0}}, "r²SCAN against r²SCAN+rVV10": {"on_each_member's_sign": {"agree": 3, "disagree": 0}, "on_each_pair's_order": {"agree": 3, "disagree": 0}, "mean_difference": 1.33, "mean_absolute_difference_as_percent_of_the_mean_size": 2.0, "mean_absolute_difference_in_changes_between_members_as_percent_of_their_mean_size": 18.7}, "PBEsol against r²SCAN+rVV10": {"on_each_member's_sign": {"agree": 3, "disagree": 0}, "on_each_pair's_order": {"agree": 3, "disagree": 0}, "mean_difference": -0.3, "mean_absolute_difference_as_percent_of_the_mean_size": 0.4, "mean_absolute_difference_in_changes_between_members_as_percent_of_their_mean_size": 12.5}, "LDA against r²SCAN+rVV10": {"on_each_member's_sign": {"agree": 3, "disagree": 0}, "on_each_pair's_order": {"agree": 3, "disagree": 0}, "mean_difference": -0.6, "mean_absolute_difference_as_percent_of_the_mean_size": 0.9, "mean_absolute_difference_in_changes_between_members_as_percent_of_their_mean_size": 25.0}}}]}